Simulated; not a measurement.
{"formula": "Y2GaSi3", "space_group": "Imm2", "property": "relaxed structure and formation energy", "method": {"name": "r²SCAN", "program": "dft", "known_error": "On alloys and other crystals with few anions or none in our tests, it missed measured formation enthalpies by 0.05 eV per atom and volumes by 1.5% on average. Its competing phases and elements may have used any of our builds. Put on one zero, their energies agreed within 0.13 meV per atom in nine of ten, but about one magnetic run in fifty ended in another state."}, "notes": ["A learned potential took the relaxation's first steps, and DFT finished it. No distortion of lower symmetry was looked for, except any that an order of spins or orbitals brings, so the crystal may be unstable against one.", "The hull is built from a list of measured and predicted phases of these elements, in the same method. Most of those were relaxed by a learned potential and then loosely by DFT, which in a few left the potential's cell as it was.", "In our tests the cohesive energies of 22 transition metals missed by 0.4 eV per atom on average, and a compound carries its elements' errors in proportion.", "The states at the Fermi level are averaged over about 0.1 eV.", "A label such as Y1 counts that element's sites, in the structure's order.", "The formation energy is relative to hcp Y (ferromagnetic in r²SCAN, unlike the real metal; the moments lower that metal by about 40 meV per Y atom), α-Ga and diamond Si.", "Our list of phases has no other structure of this formula, so none was compared."], "values": {"formation_energy_eV_per_atom": -0.646, "energy_above_hull_meV_per_atom": 42, "cohesive_energy_eV_per_atom": 4.83, "band_gap_eV": 0.0, "states_at_fermi_level_per_eV_per_atom": 0.34, "unenhanced_sommerfeld_coefficient_mJ_per_K2_per_mol_of_atoms": 0.81, "density_g_per_cm3": 4.71, "volume_Å3_per_atom": 19.51, "magnetic_order": "none", "dimensions_of_bonding": 3, "is_polar": true, "nearest_neighbours_Å": {"Si–Si": 2.3, "Ga–Si": 2.34, "Y–Si": 2.98}, "neighbours": {"Y1": "8 Si (2 at 2.99, 4 at 3.13 and 2 at 3.19 Å) and 4 Ga at 3.16 Å", "Y2": "10 Si (2 at 2.98, 4 at 3.13 and 4 at 3.14 Å) and 2 Ga at 3.16 Å", "Ga": "3 Si (1 at 2.34 and 2 at 2.36 Å) and 6 Y at 3.16 Å", "Si1": "2 Si at 2.34 Å, 1 Ga at 2.34 Å and 6 Y (2 at 2.98 and 4 at 3.13 Å)", "Si2": "3 Si (1 at 2.30 and 2 at 2.34 Å) and 6 Y (2 at 2.99 and 4 at 3.13 Å)", "Si3": "1 Si at 2.30 Å, 2 Ga at 2.36 Å and 6 Y (4 at 3.14 and 2 at 3.19 Å)"}, "shortest_distances_of_other_pairs_Å": {"Y–Y": 3.92}, "lowest_mixture_of_other_formulas": [{"formula": "YGaSi", "space_group": "Imma", "share_of_atoms": 0.5, "formation_energy_eV_per_atom": -0.733, "structure_is_from": "Alexandria"}, {"formula": "Y3Si5", "space_group": "P-62c", "share_of_atoms": 0.444, "formation_energy_eV_per_atom": -0.725, "structure_is_from": "our own calculations"}, {"formula": "Si", "share_of_atoms": 0.056}], "energy_above_that_mixture_meV_per_atom": 42}, "structure": {"cell": {"a": 4.067, "b": 4.176, "c": 13.783}, "sites": [["Y", "2a", 0, 0, 0], ["Y", "2b", 0, 0.5, 0.2406], ["Ga", "2a", 0, 0, 0.4122], ["Si", "2a", 0, 0, 0.5822], ["Si", "2b", 0, 0.5, 0.6587], ["Si", "2b", 0, 0.5, 0.8254]], "relaxed_in": "r²SCAN", "before_relaxation": {"source": "a calculated one from the Alexandria database", "space_group": "Imm2", "cell": {"a": 4.074, "b": 4.212, "c": 13.848}, "sites": [["Y", "2a", 0, 0, 0], ["Y", "2b", 0, 0.5, 0.2406], ["Ga", "2a", 0, 0, 0.4127], ["Si", "2a", 0, 0, 0.5832], ["Si", "2b", 0, 0.5, 0.6579], ["Si", "2b", 0, 0.5, 0.8246]]}}, "notes_on_the_results": {"notes": ["No lower state came from starting with parallel spins."]}, "run_times": {"relaxation_and_ground_state": ["The learned potential PET-MAD, first guess at the structure, which DFT may not use (6 atoms): 10 s on 4 vCPUs (AMD EPYC).", "r²SCAN single point, 5 runs (6 atoms): from 7 s (288 k-points, light settings) to 16 s (768 k-points) on 4 vCPUs (AMD EPYC), summing to 61 s.", "r²SCAN relaxation (6 atoms, 336 k-points, 6 steps): 20 s on 4 vCPUs (AMD EPYC).", "r²SCAN single point with band energies (6 atoms, 392 k-points, bands at 306 k-points): 9 s on 16 vCPUs (AMD EPYC).", "Together these used 8.5 vCPU-minutes."]}}